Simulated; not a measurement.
{"formula": "MnFe2O4", "space_group": "Fd-3m", "property": "formation and cohesive energy", "units": {"formation energy": "eV per atom", "cohesive energy": "eV per atom"}, "notes": ["These energies are for 0 K, without zero-point motion, and without spin–orbit coupling unless their method names it.", "The starting structure is a measured one from the Crystallography Open Database, with 14 atoms in the primitive cell.", "It is calculated as a normal spinel, with all the Mn on the tetrahedral sites. Real samples are partly inverted.", "The ground states with a U are in r²SCAN+U (U = 1.7 eV on Mn and 2.5 eV on Fe) and PBE+U (U = 3.9 eV on Mn and 3.5 eV on Fe).", "Each ground state has the lowest of a few collinear magnetic orders, which needn't be the real crystal's.", "A method without structure_from relaxed the crystal itself. Its time sums all of its runs on this crystal, with any search of magnetic orders. A method with structure_from starts from that ground state, whose runs its time leaves out, and so does one with relaxed_again_from, which then relaxes the crystal by its own method. Runs on elements and free atoms, which many crystals share, are mostly left out too. Machines differ, so like runs' times can differ severalfold. K-points are counted before symmetry."], "notes_on_several_methods": [{"methods": ["BLYP", "PBE", "PBEsol", "revPBE", "RPBE", "BEEF-vdW", "optB88-vdW", "PBE+D3", "rev-vdW-DF2", "revPBE+D3", "rVV10", "vdW-DF-cx", "vdW-DF2", "vdW-DF3-opt2", "r²SCAN", "r²SCAN+D3", "r²SCAN+D4", "r²SCAN+rVV10"], "note": "The ground state's runs didn't search the filling of the open d or f shell, so a state of lower energy, perhaps with a gap, may have been missed."}], "calculated": {"learned potentials": [{"method": "PET-OMATPES (a learned potential that was trained on r²SCAN), at its own relaxed structure and not DFT's", "program": "UPET 0.3.1; MACE 0.3.16; ASE 3.30", "values": {"formation energy": -1.679}, "vCPU_hours": 0.75, "longest_run": "The learned potentials MACE-MPA-0, PET-MAD, PET-OMat and PET-OMATPES, relaxation in each (56 atoms): 82 s on 4 vCPUs (AMD EPYC)"}], "GGAs": [{"method": "BLYP", "program": "our DFT code", "values": {"formation energy": -1.473}, "magnetic_order": "ferrimagnetic", "vCPU_hours": 12, "longest_run": "Our DFT code, BLYP relaxation (28 atoms, 150 k-points, spin-polarised, 6 steps): 25 min on 16 vCPUs (Intel Xeon)"}, {"method": "PBE", "program": "VASP 6.6.1", "values": {"formation energy": -1.332}, "magnetic_order": "ferrimagnetic"}, {"method": "PBE", "program": "our DFT code", "values": {"formation energy": -1.332}, "magnetic_order": "ferrimagnetic", "vCPU_hours": 19, "longest_run": "Our DFT code, PBE relaxation (28 atoms, 150 k-points, spin-polarised, 11 steps): 46 min on 16 vCPUs (Intel Xeon)"}, {"method": "PBEsol", "program": "our DFT code", "values": {"formation energy": -1.33}, "magnetic_order": "ferrimagnetic", "vCPU_hours": 2.1, "longest_run": "Our DFT code, PBEsol relaxation (14 atoms, 7×7×7 k-mesh, spin-polarised, 7 steps): 3.0 min on 4 vCPUs (Intel Xeon)", "notes_on_the_results": {"notes": ["Its formation energy is from α-Mn (space group I-43m, taken as ferrimagnetic, unlike the real metal), hcp Fe (space group P6_3/mmc, antiferromagnetic in PBEsol, unlike the real metal; PBEsol puts this form 37 meV per atom lower than bcc Fe) and O₂ molecules."]}}, {"method": "PBEsol", "program": "VASP 6.6.1", "values": {"formation energy": -1.335}, "magnetic_order": "ferrimagnetic", "notes_on_the_results": {"notes": ["Its formation energy is from α-Mn (space group I-43m, taken as ferrimagnetic, unlike the real metal), hcp Fe (space group P6_3/mmc, antiferromagnetic in PBEsol, unlike the real metal; PBEsol puts this form 36 meV per atom lower than bcc Fe) and O₂ molecules."]}}, {"method": "revPBE", "program": "our DFT code", "values": {"formation energy": -1.243}, "magnetic_order": "ferrimagnetic", "vCPU_hours": 1.1, "longest_run": "Our DFT code, revPBE relaxation (14 atoms, 6×6×6 k-mesh, spin-polarised, 11 steps): 1.9 min on 4 vCPUs (Intel Xeon)"}, {"method": "RPBE", "program": "our DFT code", "values": {"formation energy": -1.251}, "magnetic_order": "ferrimagnetic", "vCPU_hours": 1.1, "longest_run": "Our DFT code, RPBE single point (28 atoms, 64 k-points, spin-polarised, light settings): 1.7 min on 16 vCPUs (Intel Xeon)"}], "GGAs with dispersion forces": [{"method": "BEEF-vdW", "program": "VASP 6.6.1", "values": {"formation energy": -1.428}, "magnetic_order": "ferrimagnetic"}, {"method": "optB88-vdW", "program": "VASP 6.6.1", "values": {"formation energy": -1.568}, "magnetic_order": "ferrimagnetic"}, {"method": "PBE+D3", "program": "our DFT code", "caution": "Some of these results are doubtful; see the notes after them.", "values": {"formation energy": -1.379}, "magnetic_order": "ferrimagnetic", "vCPU_hours": 5.8, "longest_run": "Our DFT code, PBE+D3 single point (28 atoms, 64 k-points, spin-polarised, light settings): 7.3 min on 16 vCPUs (Intel Xeon)", "notes_on_the_results": {"notes": ["D3's coefficients change steeply with this crystal's size, which may have given it a false cell, energy, modulus or magnetic order."]}}, {"method": "rev-vdW-DF2", "program": "VASP 6.6.1", "values": {"formation energy": -1.471}, "magnetic_order": "ferrimagnetic"}, {"method": "revPBE+D3", "program": "our DFT code", "caution": "Some of these results are doubtful; see the notes after them.", "values": {"formation energy": -1.328}, "magnetic_order": "ferrimagnetic", "vCPU_hours": 1.7, "longest_run": "Our DFT code, revPBE+D3 relaxation (14 atoms, 6×6×6 k-mesh, spin-polarised, 9 steps): 3.5 min on 4 vCPUs (Intel Xeon)", "notes_on_the_results": {"notes": ["D3's coefficients change steeply with this crystal's size, which may have given it a false cell, energy, modulus or magnetic order."]}}, {"method": "rVV10", "program": "VASP 6.6.1", "values": {"formation energy": -1.492}, "magnetic_order": "ferrimagnetic"}, {"method": "vdW-DF-cx", "program": "VASP 6.6.1", "values": {"formation energy": -1.423}, "magnetic_order": "ferrimagnetic", "notes_on_the_results": {"notes": ["Its formation energy is from antiferromagnetic fcc Mn (space group Fm-3m, not its usual form), ferromagnetic bcc Fe (space group Im-3m) and O₂ molecules."]}}, {"method": "vdW-DF2", "program": "VASP 6.6.1", "values": {"formation energy": -1.652}, "magnetic_order": "ferrimagnetic"}, {"method": "vdW-DF3-opt2", "program": "VASP 6.6.1", "values": {"formation energy": -1.495}, "magnetic_order": "ferrimagnetic", "notes_on_the_results": {"notes": ["Its formation energy is from antiferromagnetic fcc Mn (space group Fm-3m, not its usual form), ferromagnetic bcc Fe (space group Im-3m) and O₂ molecules."]}}, {"method": "BEEF-vdW, with its ensemble's spread", "program": "VASP 6.6.1", "relaxed_again_from": "r²SCAN+U", "magnetic_order_of_its_ground_state": "ferrimagnetic", "uncertainty_of_the_calculation": {"formation energy": 0.26}, "values": {"formation energy": -1.428}}], "meta-GGAs": [{"method": "LAK", "program": "VASP 6.6.1", "values": {"formation energy": -1.948}, "magnetic_order": "ferrimagnetic"}, {"method": "r²SCAN", "program": "our DFT code", "values": {"formation energy": -1.788, "cohesive energy": 5.21}, "magnetic_order": "ferrimagnetic", "vCPU_hours": 1.9, "longest_run": "Our DFT code, r²SCAN single point (28 atoms, 64 k-points, spin-polarised, light settings): 77 s on 16 vCPUs (Intel Xeon)", "notes_on_the_results": {"notes": ["Its formation energy is from antiferromagnetic δ-Mn (space group Im-3m, lower in r²SCAN than its usual form), ferromagnetic bcc Fe (space group Im-3m) and O₂ molecules."]}}, {"method": "r²SCAN", "program": "VASP 6.6.1", "values": {"formation energy": -1.8, "cohesive energy": 5.2}, "magnetic_order": "ferrimagnetic", "notes_on_the_results": {"notes": ["Its formation energy is from antiferromagnetic δ-Mn (space group Im-3m, lower in r²SCAN than its usual form), ferromagnetic bcc Fe (space group Im-3m) and O₂ molecules."]}}, {"method": "r²SCAN", "program": "ABINIT 10.8.3", "notes": ["With this program's PAW files, the formation energies of some oxides, nitrides and fluorides lay 0.04 to 0.07 eV per atom from another program's in tests."], "values": {"formation energy": -1.78}, "magnetic_order": "ferrimagnetic", "notes_on_the_results": {"notes": ["Its formation energy is from antiferromagnetic δ-Mn (space group Im-3m, lower in r²SCAN than its usual form), ferromagnetic bcc Fe (space group Im-3m) and O₂ molecules."]}}, {"method": "r²SCAN+D3", "program": "our DFT code", "caution": "Some of these results are doubtful; see the notes after them.", "values": {"formation energy": -1.814}, "magnetic_order": "ferrimagnetic", "vCPU_hours": 1.4, "longest_run": "Our DFT code, r²SCAN+D3 relaxation (14 atoms, 5×5×5 k-mesh, spin-polarised, 6 steps): 67 s on 16 vCPUs (Intel Xeon)", "notes_on_the_results": {"notes": ["D3's coefficients change steeply with this crystal's size, which may have given it a false cell, energy, modulus or magnetic order."]}}, {"method": "r²SCAN+D4", "program": "our DFT code", "values": {"formation energy": -1.846}, "magnetic_order": "ferrimagnetic", "vCPU_hours": 2.8, "longest_run": "Our DFT code, r²SCAN+D4 relaxation (14 atoms, 5×5×5 k-mesh, spin-polarised, 10 steps): 4.0 min on 16 vCPUs (Intel Xeon)"}, {"method": "r²SCAN+rVV10", "program": "our DFT code", "values": {"formation energy": -1.826, "cohesive energy": 5.36}, "magnetic_order": "ferrimagnetic", "vCPU_hours": 1.5, "longest_run": "Our DFT code, r²SCAN+rVV10 relaxation (14 atoms, 5×5×5 k-mesh, spin-polarised, 6 steps): 67 s on 16 vCPUs (Intel Xeon)", "notes_on_the_results": {"notes": ["Its formation energy is from antiferromagnetic δ-Mn (space group Im-3m, lower in r²SCAN+rVV10 than its usual form), ferromagnetic bcc Fe (space group Im-3m) and O₂ molecules."]}}], "functionals with a Hubbard U": [{"method": "PBE+U", "program": "our DFT code", "is_fitted_to_such_measurements": true, "notes": ["The reference energies of O₂, F₂, Cl₂ and each metal with a U, and most values of U, were fitted to measured formation enthalpies, which may have included this crystal's."], "values": {"formation energy": -1.792}, "magnetic_order": "ferrimagnetic", "vCPU_hours": 0.9, "longest_run": "Our DFT code, PBE+U search for the lowest filling of the orbitals (14 atoms, 16 k-points, spin-polarised, light settings): 3.3 min on 4 vCPUs (AMD EPYC)"}, {"method": "r²SCAN+U", "program": "our DFT code", "is_fitted_to_such_measurements": true, "notes": ["The reference energies of O₂, F₂, Cl₂ and each metal with a U, and most values of U, were fitted to measured formation enthalpies, which may have included this crystal's."], "values": {"formation energy": -1.826}, "magnetic_order": "ferrimagnetic", "vCPU_hours": 0.69, "longest_run": "Our DFT code, r²SCAN+U single point (28 atoms, 32 k-points, spin-polarised, light settings): 59 s on 16 vCPUs (Intel Xeon)"}], "hybrid functionals": [{"method": "B3LYP", "program": "our DFT code", "values": {"formation energy": -1.911}, "magnetic_order": "ferrimagnetic", "vCPU_hours": 13, "longest_run": "Our DFT code, B3LYP relaxation (14 atoms, 4×4×4 k-mesh, spin-polarised, 4 steps): 6.6 min on 16 vCPUs (Intel Xeon)"}, {"method": "HSE06", "program": "our DFT code", "values": {"formation energy": -1.852}, "magnetic_order": "ferrimagnetic", "vCPU_hours": 13, "longest_run": "Our DFT code, HSE06 relaxation (14 atoms, 4×4×4 k-mesh, spin-polarised, 4 steps): 12 min on 16 vCPUs (Intel Xeon)"}, {"method": "HSEsol", "program": "our DFT code", "values": {"formation energy": -1.893}, "magnetic_order": "ferrimagnetic", "vCPU_hours": 9.6, "longest_run": "Our DFT code, HSEsol relaxation (14 atoms, 4×4×4 k-mesh, spin-polarised, 4 steps): 3.7 min on 16 vCPUs (Intel Xeon)"}, {"method": "PBE0", "program": "our DFT code", "values": {"formation energy": -1.862}, "magnetic_order": "ferrimagnetic", "vCPU_hours": 13, "longest_run": "Our DFT code, PBE0 relaxation (14 atoms, 4×4×4 k-mesh, spin-polarised, 5 steps): 6.4 min on 16 vCPUs (Intel Xeon)"}, {"method": "r²SCAN0", "program": "our DFT code", "values": {"formation energy": -2.133}, "magnetic_order": "ferrimagnetic", "vCPU_hours": 12, "longest_run": "Our DFT code, r²SCAN0 relaxation (14 atoms, 4×4×4 k-mesh, spin-polarised, 4 steps): 7.0 min on 16 vCPUs (Intel Xeon)"}, {"method": "r²SCANh", "program": "our DFT code", "values": {"formation energy": -1.93}, "magnetic_order": "ferrimagnetic", "vCPU_hours": 11, "longest_run": "Our DFT code, r²SCANh relaxation (14 atoms, 4×4×4 k-mesh, spin-polarised, 4 steps): 4.8 min on 16 vCPUs (Intel Xeon)"}], "the RPA": [{"method": "RPA", "program": "VASP 6.6.1", "structure_from": "r²SCAN+U", "magnetic_order_of_its_ground_state": "ferrimagnetic", "qualified_as": {"formation energy": "from α-Mn, ferromagnetic bcc Fe and O₂ molecules"}, "uncertainty_of_the_calculation": {"formation energy": 0.07, "cohesive energy": 0.19}, "notes": ["In our tests on six magnetic compounds with O, S or F and no f element, VASP's RPA missed the measured formation enthalpies by 0.05 eV per atom on average (r²SCAN by 0.08), and bound one of them markedly too weakly.", "The RPA's orbitals, r²SCAN's and not PBEsol's, were chosen here partly because they matched measured energies and volumes slightly better, in tests that may have included this crystal."], "values": {"formation energy": -1.82, "cohesive energy": 4.78}}]}, "without_a_value": [{"methods": ["AM05 in VASP"], "why": "It ran, and gave no value of this that we count. Its report says: Elemental O couldn't be calculated in AM05, so there is no formation energy."}, {"methods": ["optB86b-vdW in VASP"], "why": "It ran, and gave no value of this that we count. Its report says: Elemental Fe couldn't be calculated in optB86b-vdW, so there is no formation energy."}, {"methods": ["SCAN in VASP"], "why": "Our set-up doesn't run it."}, {"methods": ["r²SCAN-L in VASP"], "why": "Our set-up doesn't run it."}, {"methods": ["OFR2 in VASP"], "why": "Our set-up doesn't run it."}, {"methods": ["AFQMC on cohesion"], "why": "Our set-up doesn't run it: As it's set up here, AFQMC walks closed shells at one k-point, so it takes only an insulator without moments, and this crystal isn't one."}, {"methods": ["diffusion Monte Carlo on cohesion"], "why": "Our set-up doesn't run it: As it's set up here, diffusion Monte Carlo takes only an insulator without moments, and this crystal isn't one."}], "notes_on_the_results": {"notes_on_several_methods": [{"methods": ["BLYP", "PBE", "revPBE", "RPBE", "BEEF-vdW"], "note": "Its formation energy is from α-Mn (space group I-43m, taken as ferrimagnetic, unlike the real metal), ferromagnetic bcc Fe (space group Im-3m) and O₂ molecules."}, {"methods": ["optB88-vdW", "PBE+D3", "rev-vdW-DF2", "revPBE+D3", "rVV10", "vdW-DF2"], "note": "Its formation energy is from antiferromagnetic γ-Mn (space group I4/mmm, not its usual form), ferromagnetic bcc Fe (space group Im-3m) and O₂ molecules."}, {"methods": ["LAK", "r²SCAN+D3", "r²SCAN+D4", "B3LYP", "HSE06", "HSEsol", "PBE0", "r²SCAN0", "r²SCANh"], "note": "Its formation energy is from antiferromagnetic δ-Mn (space group Im-3m, not its usual form), ferromagnetic bcc Fe (space group Im-3m) and O₂ molecules."}]}}